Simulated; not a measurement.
{"formula": "K2HfBr6", "space_group": "P2_1/c", "property": "effective masses", "method": {"name": "r²SCAN+rVV10 without spin–orbit coupling or phonons, as the bare bands' conductivity masses, averaged over each edge's carriers at 300 K", "program": "The DFT code and BoltzTraP2 26.3.1"}, "notes": ["A carrier's mass is the harmonic mean over directions.", "The distance to the next band is the least at one k-point, among the states within 0.1 eV of the edge.", "The remaining notes are on the crystal's structure and ground state.", "The gap of a halide in r²SCAN+rVV10 is typically 25 to 35% too narrow, by our tests.", "With spin–orbit coupling a gap in r²SCAN+rVV10 is usually too narrow, so it needn't be nearer the real one than the gap without."], "caution": "Some of these results are doubtful; see the notes after them.", "values": {"electron_mass_mₑ": 3.2, "electron_masses_by_direction_mₑ": {"at 2° from the normal to the ab plane": 2.6, "along b": 3.4, "at 2° from a": 3.7}, "electron_density_of_states_mass_mₑ": 3.5, "effective_density_of_conduction_states_at_300_K_per_cm3": 1.6e+20, "conduction_bottom_at": "Γ", "distance_to_the_next_conduction_band_eV": 0.0, "hole_mass_mₑ": 5.1, "hole_masses_by_direction_mₑ": {"at 11° from c": 3.9, "along b": 5.9, "at 11° from the normal to the bc plane": 6.1}, "hole_density_of_states_mass_mₑ": 11, "effective_density_of_valence_states_at_300_K_per_cm3": 9.5e+20, "valence_top_at": "Γ", "distance_to_the_next_valence_band_eV": 0.0}, "structure": {"cell": {"a": 7.289, "b": 7.616, "c": 12.62, "beta": 124.66}, "sites": [["K", "4e", 0.2724, 0.0694, 0.7505], ["Hf", "2a", 0, 0, 0], ["Br", "4e", 0.1728, 0.0068, 0.2462], ["Br", "4e", 0.2257, 0.7138, 0.0335], ["Br", "4e", 0.3299, 0.1927, 0.0381]], "relaxed_in": "r²SCAN+rVV10", "starting_structure": "a calculated one from the Alexandria database"}, "ground_state": {"method": "r²SCAN+rVV10", "program": "dft", "energy_above_hull_meV_per_atom": 0, "magnetic_order": "none"}, "notes_on_the_results": {"notes": ["The remaining notes are on the crystal's structure and ground state.", "An estimate puts this formula's other structure higher. It rests on a stored DFT result in the DFT code's r²SCAN, shifted by a fit to the scale of the DFT code's r²SCAN+rVV10. Only the shift depends on a structure that a learned potential relaxed."], "on_the_method": {"known_error": "We have no test on bands as narrow as its electrons' and holes', whose masses depend strongly on the functional, and whose real carriers often hop as small polarons."}}, "run_times": {"this_property": ["r²SCAN+rVV10 single point with band energies, 5 runs (18 atoms, 24 k-points): from 11 s (bands at 33 k-points) to 37 s (bands at 320 k-points) on 16 vCPUs, summing to 2.2 min.", "r²SCAN+rVV10 single point with band energies (18 atoms, 24 k-points, bands at 1 k-point): 22 s on 4 vCPUs (Intel Xeon).", "BoltzTraP2, band interpolation and Boltzmann transport (18 atoms, 18 bands, 488 irreducible k-points): 7 s on 4 vCPUs (AMD EPYC).", "Together these used 38 vCPU-minutes."]}}